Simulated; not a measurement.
{"material": "Al₀.₀₆₂₅Ga₀.₉₃₇₅N/Al₀.₈₇₅Ga₀.₁₂₅N on GaN(0001)", "family": "junctions of wurtzite nitrides and oxides", "design": {"substrate": "GaN", "face": "0001", "first": "Al0.0625Ga0.9375N", "second": "Al0.875Ga0.125N"}, "junction": "Al₀.₀₆₂₅Ga₀.₉₃₇₅N/Al₀.₈₇₅Ga₀.₁₂₅N on GaN(0001)", "substrate": "GaN", "face": "0001", "method": "VASP. Each layer is strained to the substrate's lattice and relaxed in r²SCAN+rVV10. Its band edges are HSE06's, plus the shift that spin–orbit coupling gives the valence edge in r²SCAN. A superlattice of the two, relaxed in r²SCAN, lines them up. An alloy's conduction edge is the centre of its lowest unfolded valley.", "check_against_measurements": {"summary": "Against ten measured wurtzite junctions, all with GaN or ZnO as one side, changes in the barrier for holes were worse than predicting none. That comes from ScAlN on GaN, which missed a second-hand value (Jin et al., 2020, as quoted by Lonergan et al., 2026) by 0.79 eV. Our DFT code gives the same barrier within 0.01, and the cause is unchecked. Scandium was left out of these rules after that was seen. The other nine missed by 0.07 on average, where their measured barriers average only 0.11 and none is over 0.25, so they miss the bar too. Of four barriers for electrons, two came out at about half the measured value, and one at over twice it. Larger barriers are unchecked, and the gaps weren't scored.", "properties": {"barrier for electrons": {"bar": "missed, with only four measured junctions against the six needed, which were 0.18 eV off on barriers that average 0.33", "least_change_taken_as_resolved": "0.35 eV"}, "barrier for holes": {"bar": "missed, with an error in a change of 0.25 eV, or 0.09 without one junction with scandium, where predicting no change has 0.17 and the bar is half of that", "least_change_taken_as_resolved": "0.35 eV"}}, "failed": {"barrier for holes, counting one junction with scandium, which was then left out of the family": "an error in a change of 0.25 eV, against a bar of 0.09 and 0.17 for predicting no change"}}, "limits": "The atoms are at rest and the interfaces abrupt. Each layer is taken as coherent and uniform, whether or not it could be grown so. This method's gaps are mostly too small, by up to about 0.3 eV in cubic III–V compounds, 0.5 in cubic II–VI ones and 0.9 in ZnO, so it can close a narrow gap that is really open. On this polar face the layers' polarisation gives them fields. The barriers are the steps at the interfaces, without those. An alloy's small cell can split its top valence bands without any strain, which lifts its valence edge. The small cell also mixes the valleys, so the conduction edge can lie 0.3 eV above the cell's lowest level, and is then uncertain by about 0.1. The line-up is the mean over two cuts of the alloy's cell, of which the first is shown.", "definition": "A barrier is the step in energy that a carrier meets in passing from the first layer into the second, as the mean of the superlattice's two interfaces. For electrons it is the second layer's conduction edge less the first's, and for holes the first layer's valence edge less the second's.", "barriers_eV": {"HSE06": {"electrons": 1.042, "holes": 0.409}, "HSE06 with spin–orbit coupling": {"electrons": 1.042, "holes": 0.41}}, "alignment_as_calculated": "of type I, with both carriers in the first layer", "fields_along_0001_in_the_superlattices_layers_MV_per_cm": [-4.5, 4.8], "first_layer": {"material": "Al0.0625Ga0.9375N", "cell": "one special quasirandom structure of 32 atoms", "unstrained_a_by_Vegards_law_A": 3.177, "mean_strain_in_plane_percent": 0.16, "strain_along_growth_axis_percent": -0.05, "mean_tensile_stress_in_plane_GPa": 0.8, "mean_bond_lengths_A": {"Al–N": 1.897, "Ga–N": 1.948}, "band_gap_eV": {"HSE06": 3.349, "HSE06 with spin–orbit coupling": 3.346}, "HSE06_valleys_above_conduction_edge_eV": {"Γ": [0.0], "U": [2.1, 2.1, 2.1], "K": [2.98], "M": [3.01, 3.01, 3.01]}, "r2SCAN_splitting_of_top_two_valence_bands_by_strain_and_the_cells_low_symmetry_eV": 0.004, "structure_before_relaxing": {"cell_A": [[6.364, 0.0, 0.0], [-3.182, 5.511, 0.0], [0.0, 0.0, 10.326]], "symbols": ["Al", "N", "Ga", "N", "Ga", "N", "Ga", "N", "Ga", "N", "Ga", "N", "Ga", "N", "Ga", "N", "Ga", "N", "Ga", "N", "Ga", "N", "Ga", "N", "Ga", "N", "Ga", "N", "Ga", "N", "Ga", "N"], "positions_A": [[0.0, 1.837, 1.291], [0.0, 1.837, 3.227], [1.591, 0.919, 3.872], [1.591, 0.919, 0.645], [0.0, 1.837, 6.454], [0.0, 1.837, 8.39], [1.591, 0.919, 9.035], [1.591, 0.919, 5.809], [-1.591, 4.593, 1.291], [-1.591, 4.593, 3.227], [0.0, 3.674, 3.872], [0.0, 3.674, 0.645], [-1.591, 4.593, 6.454], [-1.591, 4.593, 8.39], [0.0, 3.674, 9.035], [0.0, 3.674, 5.809], [3.182, 1.837, 1.291], [3.182, 1.837, 3.227], [4.773, 0.919, 3.872], [4.773, 0.919, 0.645], [3.182, 1.837, 6.454], [3.182, 1.837, 8.39], [4.773, 0.919, 9.035], [4.773, 0.919, 5.809], [1.591, 4.593, 1.291], [1.591, 4.593, 3.227], [3.182, 3.674, 3.872], [3.182, 3.674, 0.645], [1.591, 4.593, 6.454], [1.591, 4.593, 8.39], [3.182, 3.674, 9.035], [3.182, 3.674, 5.809]]}, "structure_after_relaxing": {"cell_A": [[6.364, 0.0, 0.0], [-3.182, 5.511, 0.0], [0.0, 0.0, 10.33]], "symbols": ["Al", "N", "Ga", "N", "Ga", "N", "Ga", "N", "Ga", "N", "Ga", "N", "Ga", "N", "Ga", "N", "Ga", "N", "Ga", "N", "Ga", "N", "Ga", "N", "Ga", "N", "Ga", "N", "Ga", "N", "Ga", "N"], "positions_A": [[-0.0, 1.837, 1.282], [-0.0, 1.837, 3.179], [1.585, 0.922, 3.859], [1.556, 0.939, 0.671], [0.0, 1.837, 6.452], [-0.0, 1.837, 8.399], [1.588, 0.92, 9.043], [1.589, 0.92, 5.811], [-1.59, 4.594, 1.284], [-1.591, 4.593, 3.234], [-0.0, 3.667, 3.859], [0.0, 3.634, 0.671], [-1.589, 4.594, 6.45], [-1.588, 4.594, 8.404], [-0.0, 3.671, 9.043], [-0.0, 3.672, 5.811], [3.182, 1.836, 1.284], [3.182, 1.837, 3.234], [4.779, 0.922, 3.859], [4.808, 0.939, 0.671], [3.182, 1.835, 6.45], [3.182, 1.834, 8.404], [4.776, 0.92, 9.043], [4.775, 0.92, 5.811], [1.59, 4.594, 1.284], [1.591, 4.593, 3.234], [3.182, 3.674, 3.868], [3.182, 3.674, 0.65], [1.589, 4.594, 6.45], [1.588, 4.594, 8.404], [3.182, 3.674, 9.033], [3.182, 3.674, 5.82]]}}, "second_layer": {"material": "Al0.875Ga0.125N", "cell": "one special quasirandom structure of 32 atoms", "unstrained_a_by_Vegards_law_A": 3.112, "mean_strain_in_plane_percent": 2.25, "strain_along_growth_axis_percent": -1.19, "mean_tensile_stress_in_plane_GPa": 10.2, "mean_bond_lengths_A": {"Al–N": 1.911, "Ga–N": 1.963}, "band_gap_eV": {"HSE06": 4.8, "HSE06 with spin–orbit coupling": 4.799}, "HSE06_valleys_above_conduction_edge_eV": {"Γ": [0.0], "U": [1.2, 1.2, 1.2], "K": [1.54], "M": [1.73, 1.72, 1.73]}, "r2SCAN_splitting_of_top_two_valence_bands_by_strain_and_the_cells_low_symmetry_eV": 0.385, "structure_before_relaxing": {"cell_A": [[6.364, 0.0, 0.0], [-3.182, 5.511, 0.0], [0.0, 0.0, 9.86]], "symbols": ["Al", "N", "Al", "N", "Al", "N", "Al", "N", "Al", "N", "Al", "N", "Al", "N", "Al", "N", "Al", "N", "Al", "N", "Al", "N", "Ga", "N", "Al", "N", "Al", "N", "Ga", "N", "Al", "N"], "positions_A": [[0.0, 1.837, 1.232], [0.0, 1.837, 3.081], [1.591, 0.919, 3.697], [1.591, 0.919, 0.616], [0.0, 1.837, 6.162], [0.0, 1.837, 8.011], [1.591, 0.919, 8.627], [1.591, 0.919, 5.546], [-1.591, 4.593, 1.232], [-1.591, 4.593, 3.081], [0.0, 3.674, 3.697], [0.0, 3.674, 0.616], [-1.591, 4.593, 6.162], [-1.591, 4.593, 8.011], [0.0, 3.674, 8.627], [0.0, 3.674, 5.546], [3.182, 1.837, 1.232], [3.182, 1.837, 3.081], [4.773, 0.919, 3.697], [4.773, 0.919, 0.616], [3.182, 1.837, 6.162], [3.182, 1.837, 8.011], [4.773, 0.919, 8.627], [4.773, 0.919, 5.546], [1.591, 4.593, 1.232], [1.591, 4.593, 3.081], [3.182, 3.674, 3.697], [3.182, 3.674, 0.616], [1.591, 4.593, 6.162], [1.591, 4.593, 8.011], [3.182, 3.674, 8.627], [3.182, 3.674, 5.546]]}, "structure_after_relaxing": {"cell_A": [[6.364, 0.0, 0.0], [-3.182, 5.511, 0.0], [0.0, 0.0, 9.873]], "symbols": ["Al", "N", "Al", "N", "Al", "N", "Al", "N", "Al", "N", "Al", "N", "Al", "N", "Al", "N", "Al", "N", "Al", "N", "Al", "N", "Ga", "N", "Al", "N", "Al", "N", "Ga", "N", "Al", "N"], "positions_A": [[0.007, 1.839, 1.217], [0.006, 1.837, 3.116], [1.591, 0.917, 3.673], [1.591, 0.919, 0.645], [0.003, 1.838, 6.129], [0.036, 1.859, 8.033], [1.591, 0.919, 8.61], [1.591, 0.915, 5.579], [-1.591, 4.594, 1.206], [-1.591, 4.596, 3.106], [-0.004, 3.674, 3.661], [-0.003, 3.672, 0.653], [-1.591, 4.593, 6.14], [-1.591, 4.593, 8.054], [-0.006, 3.672, 8.621], [-0.039, 3.656, 5.559], [3.175, 1.839, 1.217], [3.176, 1.837, 3.116], [4.773, 0.921, 3.658], [4.773, 0.921, 0.711], [3.179, 1.838, 6.129], [3.146, 1.859, 8.033], [4.773, 0.926, 8.623], [4.773, 0.959, 5.562], [1.591, 4.586, 1.213], [1.591, 4.589, 3.117], [3.186, 3.674, 3.661], [3.185, 3.672, 0.653], [1.591, 4.59, 6.132], [1.591, 4.553, 8.09], [3.188, 3.672, 8.621], [3.221, 3.656, 5.559]]}}, "superlattice_before_relaxing": {"cell_A": [[6.364, 0.0, 0.0], [-3.182, 5.511, 0.0], [0.0, 0.0, 30.305]], "symbols": ["Al", "N", "Ga", "N", "Ga", "N", "Ga", "N", "Ga", "N", "Ga", "N", "Ga", "N", "Ga", "N", "Ga", "N", "Ga", "N", "Ga", "N", "Ga", "N", "Ga", "N", "Ga", "N", "Ga", "N", "Ga", "N", "Al", "N", "Ga", "N", "Ga", "N", "Ga", "N", "Ga", "N", "Ga", "N", "Ga", "N", "Ga", "N", "Al", "N", "Al", "N", "Al", "N", "Al", "N", "Al", "N", "Al", "N", "Al", "N", "Al", "N", "Al", "N", "Al", "N", "Al", "N", "Ga", "N", "Al", "N", "Al", "N", "Ga", "N", "Al", "N", "Al", "N", "Al", "N", "Al", "N", "Al", "N", "Al", "N", "Al", "N", "Al", "N", "Al", "N"], "positions_A": [[-0.0, 1.837, 1.282], [-0.0, 1.837, 3.179], [1.585, 0.922, 3.859], [1.556, 0.939, 0.671], [0.0, 1.837, 6.452], [-0.0, 1.837, 8.399], [1.588, 0.92, 9.043], [1.589, 0.92, 5.811], [-1.59, 4.594, 1.284], [-1.591, 4.593, 3.234], [-0.0, 3.667, 3.859], [-0.0, 3.634, 0.671], [-1.589, 4.594, 6.45], [-1.588, 4.594, 8.404], [-0.0, 3.671, 9.043], [-0.0, 3.672, 5.811], [3.182, 1.836, 1.284], [3.182, 1.837, 3.234], [4.779, 0.922, 3.859], [4.808, 0.939, 0.671], [3.182, 1.835, 6.45], [3.182, 1.834, 8.404], [4.776, 0.92, 9.043], [4.775, 0.92, 5.811], [1.59, 4.594, 1.284], [1.591, 4.593, 3.234], [3.182, 3.674, 3.868], [3.182, 3.674, 0.65], [1.589, 4.594, 6.45], [1.588, 4.594, 8.404], [3.182, 3.674, 9.033], [3.182, 3.674, 5.82], [-0.0, 1.837, 11.612], [-0.0, 1.837, 13.509], [1.585, 0.922, 14.189], [1.556, 0.939, 11.001], [-1.59, 4.594, 11.615], [-1.591, 4.593, 13.565], [-0.0, 3.667, 14.189], [-0.0, 3.634, 11.001], [3.182, 1.836, 11.615], [3.182, 1.837, 13.565], [4.779, 0.922, 14.189], [4.808, 0.939, 11.001], [1.59, 4.594, 11.615], [1.591, 4.593, 13.565], [3.182, 3.674, 14.199], [3.182, 3.674, 10.98], [0.007, 1.839, 16.713], [0.006, 1.837, 18.611], [1.591, 0.917, 19.168], [1.591, 0.919, 16.14], [0.003, 1.838, 21.625], [0.036, 1.859, 23.528], [1.591, 0.919, 24.106], [1.591, 0.915, 21.075], [-1.591, 4.594, 16.701], [-1.591, 4.596, 18.602], [-0.004, 3.674, 19.157], [-0.003, 3.672, 16.149], [-1.591, 4.593, 21.636], [-1.591, 4.593, 23.55], [-0.006, 3.672, 24.117], [-0.039, 3.656, 21.054], [3.175, 1.839, 16.713], [3.176, 1.837, 18.611], [4.773, 0.921, 19.153], [4.773, 0.921, 16.207], [3.179, 1.838, 21.625], [3.146, 1.859, 23.528], [4.773, 0.926, 24.118], [4.773, 0.959, 21.057], [1.591, 4.586, 16.708], [1.591, 4.589, 18.613], [3.186, 3.674, 19.157], [3.185, 3.672, 16.149], [1.591, 4.59, 21.627], [1.591, 4.553, 23.586], [3.188, 3.672, 24.117], [3.221, 3.656, 21.054], [0.007, 1.839, 26.586], [0.006, 1.837, 28.484], [1.591, 0.917, 29.041], [1.591, 0.919, 26.013], [-1.591, 4.594, 26.574], [-1.591, 4.596, 28.475], [-0.004, 3.674, 29.03], [-0.003, 3.672, 26.022], [3.175, 1.839, 26.586], [3.176, 1.837, 28.484], [4.773, 0.921, 29.026], [4.773, 0.921, 26.08], [1.591, 4.586, 26.581], [1.591, 4.589, 28.486], [3.186, 3.674, 29.03], [3.185, 3.672, 26.022]]}, "superlattice_after_relaxing": {"cell_A": [[6.364, 0.0, 0.0], [-3.182, 5.511, 0.0], [0.0, 0.0, 30.305]], "symbols": ["Al", "N", "Ga", "N", "Ga", "N", "Ga", "N", "Ga", "N", "Ga", "N", "Ga", "N", "Ga", "N", "Ga", "N", "Ga", "N", "Ga", "N", "Ga", "N", "Ga", "N", "Ga", "N", "Ga", "N", "Ga", "N", "Al", "N", "Ga", "N", "Ga", "N", "Ga", "N", "Ga", "N", "Ga", "N", "Ga", "N", "Ga", "N", "Al", "N", "Al", "N", "Al", "N", "Al", "N", "Al", "N", "Al", "N", "Al", "N", "Al", "N", "Al", "N", "Al", "N", "Al", "N", "Ga", "N", "Al", "N", "Al", "N", "Ga", "N", "Al", "N", "Al", "N", "Al", "N", "Al", "N", "Al", "N", "Al", "N", "Al", "N", "Al", "N", "Al", "N"], "positions_A": [[-0.0, 1.837, 1.262], [-0.0, 1.837, 3.169], [1.584, 0.923, 3.841], [1.556, 0.938, 0.655], [0.0, 1.837, 6.44], [0.0, 1.837, 8.399], [1.588, 0.92, 9.035], [1.589, 0.92, 5.807], [-1.59, 4.593, 1.271], [-1.591, 4.593, 3.23], [0.0, 3.666, 3.842], [-0.0, 3.634, 0.653], [-1.589, 4.594, 6.438], [-1.588, 4.595, 8.405], [-0.0, 3.672, 9.035], [0.0, 3.672, 5.808], [3.183, 1.836, 1.268], [3.182, 1.838, 3.229], [4.78, 0.923, 3.842], [4.808, 0.939, 0.649], [3.182, 1.835, 6.438], [3.182, 1.834, 8.405], [4.776, 0.92, 9.035], [4.775, 0.92, 5.808], [1.59, 4.594, 1.268], [1.591, 4.593, 3.229], [3.182, 3.674, 3.855], [3.183, 3.675, 0.634], [1.589, 4.594, 6.438], [1.588, 4.595, 8.405], [3.182, 3.675, 9.024], [3.182, 3.674, 5.819], [-0.0, 1.837, 11.604], [-0.0, 1.837, 13.51], [1.584, 0.923, 14.183], [1.556, 0.939, 11.004], [-1.589, 4.594, 11.607], [-1.591, 4.593, 13.568], [0.0, 3.667, 14.185], [0.0, 3.634, 11.004], [3.182, 1.836, 11.607], [3.183, 1.837, 13.568], [4.78, 0.923, 14.184], [4.808, 0.939, 11.004], [1.59, 4.594, 11.607], [1.591, 4.594, 13.568], [3.182, 3.674, 14.194], [3.182, 3.675, 10.983], [0.001, 1.836, 16.712], [0.002, 1.835, 18.603], [1.591, 0.916, 19.169], [1.588, 0.92, 16.151], [0.003, 1.838, 21.635], [0.036, 1.859, 23.531], [1.591, 0.918, 24.12], [1.591, 0.916, 21.069], [-1.591, 4.594, 16.704], [-1.59, 4.595, 18.595], [-0.004, 3.674, 19.162], [0.0, 3.671, 16.155], [-1.591, 4.593, 21.643], [-1.592, 4.592, 23.55], [-0.007, 3.671, 24.132], [-0.038, 3.655, 21.051], [3.181, 1.836, 16.705], [3.18, 1.835, 18.599], [4.772, 0.921, 19.165], [4.776, 0.92, 16.156], [3.178, 1.839, 21.635], [3.146, 1.859, 23.531], [4.773, 0.926, 24.134], [4.773, 0.959, 21.058], [1.591, 4.594, 16.709], [1.59, 4.593, 18.606], [3.186, 3.673, 19.16], [3.181, 3.674, 16.16], [1.591, 4.589, 21.641], [1.591, 4.552, 23.59], [3.189, 3.671, 24.134], [3.22, 3.654, 21.05], [0.006, 1.839, 26.605], [0.004, 1.838, 28.494], [1.588, 0.919, 29.066], [1.591, 0.918, 26.022], [-1.59, 4.594, 26.599], [-1.589, 4.595, 28.495], [0.0, 3.671, 29.063], [-0.003, 3.672, 26.029], [3.176, 1.838, 26.61], [3.178, 1.835, 28.501], [4.776, 0.919, 29.056], [4.773, 0.921, 26.086], [1.589, 4.586, 26.603], [1.589, 4.59, 28.497], [3.182, 3.674, 29.053], [3.185, 3.672, 26.033]]}, "run_times": ["r²SCAN+rVV10 relaxation of a strained layer in VASP, 2 runs (32 atoms): 709 to 1,335 s each on 16 vCPUs (Intel Xeon).", "r²SCAN and HSE06 levels of a strained layer in VASP, 2 runs (32 atoms): 1,027 to 3,605 s each on 16 vCPUs (AMD EPYC).", "r²SCAN levels of a strained layer, without and with spin–orbit coupling, in VASP, 2 runs (32 atoms): 379 to 864 s each on 16 vCPUs (Intel Xeon).", "r²SCAN relaxation of the superlattice in VASP, 2 runs (96 atoms): 703 to 981 s each on 60 vCPUs (AMD EPYC, Intel Xeon)."]}